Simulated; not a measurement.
{"formula": "C6H18Cl2N6Pt", "space_group": "P2_1/c", "property": "spin–orbit splittings at the band edges", "method": {"name": "r²SCAN with spin–orbit coupling", "program": "dft", "known_error": "In our tests on 11 semiconductors with no atom heavier than tellurium, r²SCAN's split-off energies were typically 5% under the measured ones (in Carrier and Wei, arXiv:cond-mat/0403409), while its gaps are usually too narrow, and its spin splittings have had only one test against measurement (Sakano et al., arXiv:1205.3005)."}, "notes": ["The bands, and so the gap, were made self-consistent with spin–orbit coupling, with no atom moved.", "The crystal has an inversion, which with time reversal keeps every level twofold, so no band's spins are split.", "Coordinates of k are in the reciprocal axes of the conventional cell.", "The remaining notes are on the crystal's structure and ground state.", "In a crystal of molecules, the gap in r²SCAN+rVV10 was typically 35 to 45% narrower than by G₀W₀ in our tests."], "structure": {"cell": {"a": 8.263, "b": 5.868, "c": 12.956, "beta": 105.84}, "sites": [["Pt", "2a", 0, 0, 0], ["C", "4e", 0.1918, 0.1512, 0.2201], ["C", "4e", 0.3347, 0.2357, 0.4065], ["C", "4e", 0.3989, 0.0427, 0.7579], ["N", "4e", 0.1172, 0.5246, 0.7575], ["N", "4e", 0.15, 0.1944, 0.1165], ["N", "4e", 0.3042, 0.2214, 0.7925], ["H", "4e", 0.0459, 0.6279, 0.7006], ["H", "4e", 0.1653, 0.5919, 0.8316], ["H", "4e", 0.1817, 0.1484, 0.596], ["H", "4e", 0.2162, 0.2137, 0.4272], ["H", "4e", 0.3271, 0.6156, 0.2391], ["H", "4e", 0.3975, 0.1171, 0.9505], ["H", "4e", 0.4132, 0.0846, 0.4319], ["H", "4e", 0.4346, 0.0957, 0.6863], ["H", "4e", 0.5135, 0.0128, 0.822], ["Cl", "4e", 0.2154, 0.7432, 0.0126]], "relaxed_in": "r²SCAN+rVV10", "starting_structure": "a measured one from the Crystallography Open Database"}, "values": {"r²SCAN_gap_without_the_coupling_eV": 3.06, "r²SCAN_gap_with_the_coupling_eV": 3.02, "valence_top_at": "zone-boundary point k = (0.5, 0, 0)", "conduction_bottom_at": "Γ", "valence_spin_splitting_meV": 0, "valence_spin_splitting_coefficient_α_eV_Å": 0, "conduction_spin_splitting_meV": 0, "conduction_spin_splitting_coefficient_α_eV_Å": 0}, "ground_state": {"method": "r²SCAN+rVV10", "program": "dft", "energy_above_hull_meV_per_atom": 145, "magnetic_order": "none"}, "notes_on_the_results": {"notes": ["Without the coupling, neither edge is a threefold level that lies clear of the other bands, so no split-off energy is given."]}, "run_times": {"this_property": ["r²SCAN single point, 2 runs (66 atoms): 9 s (18 k-points) and 33 s (72 k-points) on 16 vCPUs (Intel Xeon).", "r²SCAN single point with band energies, 2 runs (66 atoms, 18 k-points): 24 s (bands at 31 k-points) and 32 s (bands at 55 k-points) on 16 vCPUs (Intel Xeon).", "r²SCAN+SOC single point with band energies (66 atoms, 18 k-points, with a search for the band edges over many further k-points): 40 s on 16 vCPUs (Intel Xeon).", "Together these used 37 vCPU-minutes."]}}